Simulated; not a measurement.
{"formula": "In2Se3", "space_group": "Cc", "property": "point defect", "of": {"defect": "Br on Se's site", "site": ["Se", "4a", 0.1249, 0.4243, 0.3517]}, "method": {"name": "r²SCAN+rVV10 supercell at one k-point, searched from several starting structures in PBEsol, corrected for its size, and set against HSE06's band edges", "program": "VASP 6.6.1, with our DFT code for the band edges and the permittivity, and pydefect 0.10.1 for the correction"}, "notes": ["Only the nearest neighbours are listed, so longer bonds may be left out."], "caution": "The crystal's structure or ground state is in some doubt; see the notes after the results.", "structure": {"cell": {"a": 7.093, "b": 12.275, "c": 7.077, "beta": 109.23}, "sites": [["In", "4a", 0, 0.0847, 0], ["In", "4a", 0.0281, 0.2558, 0.5036], ["Se", "4a", 0.1249, 0.4243, 0.3517], ["Se", "4a", 0.138, 0.2669, 0.8956], ["Se", "4a", 0.1781, 0.0801, 0.3912]], "relaxed_in": "r²SCAN+rVV10", "starting_structure": "a calculated one from the Alexandria database"}, "values": {"host_band_gap_eV": 1.48, "stable_charges": [1, 0], "transition_levels": [{"charges": "+1/0", "above_valence_band_eV": 1.46, "below_conduction_band_eV": 0.02, "kind": "shallow donor"}], "formation_energy_with_fermi_level_at_valence_band_top_eV": {"+1": -0.55, "0": 0.92, "-1": 2.44}, "formation_energy_with_fermi_level_in_mid_gap_eV": 0.19, "growth_for_these_energies": {"favours_the_defect": "most", "chemical_potentials_from_elements_at_0_K_eV": {"Br": -1.23, "Se": -0.71}, "in_equilibrium_with": ["solid InSe from the Materials Project", "solid InSeBr (structure by analogy)"]}}, "ground_state": {"method": "r²SCAN+rVV10", "program": "our DFT code", "energy_above_hull_meV_per_atom": 9, "magnetic_order": "none"}, "repeats": [{"of": "the study of a defect", "report": ["With r²SCAN+rVV10, our DFT code recomputed the charge states that are stable or nearly so, on VASP's structures, with its own PAW files and elemental energies. The conditions of growth, the permittivity and HSE06's shift of the band edges weren't recomputed. Our DFT code's orbitals weren't examined, so VASP's runs decide which states count, and which of them move with a band edge. VASP's values are in brackets. Counting from the valence-band top, it has (+1/0) shallow, about 0.017 eV from the conduction-band bottom by a hydrogen-like model (shallow, about 0.017 eV from the conduction-band bottom by a hydrogen-like model). The defect's formation energy in mid-gap is 0.18 eV (0.19 eV). A shallow level comes from our DFT code's own mass, but the search for a deeper state wasn't repeated.", "VASP finds no acceptor level, and the states that our DFT code repeated give none. A shallow level is a hydrogen-like estimate from our DFT code's own mass, and the search for a deeper state wasn't repeated."], "run_times": {"this_calculation": ["Our DFT code, r²SCAN+rVV10 single point, 4 runs (50 atoms, 1 k-point): from 42 s to 96 s (spin-polarised) on 4 vCPUs (Intel Xeon), summing to 3.9 min.", "pydefect, finite-size charge corrections, 2 runs: 2 s each on 4 vCPUs (Intel Xeon).", "Our DFT code, r²SCAN+rVV10 single point with band energies, 2 runs (10 atoms, 4×4×4 k-mesh): 29 s (bands at 4 k-points) and 40 s (bands at 26 k-points) on 4 vCPUs (Intel Xeon).", "Together these used 20 vCPU-minutes."]}}], "notes_on_the_results": {"notes": ["Charges from +1 to −1 were calculated, in a supercell of 50 atoms whose images lie 11.6 Å apart. There, at one mean-value k-point, away from Γ, VASP relaxed twelve defect structures with PBEsol, and then, with r²SCAN+rVV10, the best at each charge that the defect held. A relaxation stops, often at its first step in the second functional, once it is predicted to gain under 4 meV more in the first or 8 meV in the second, and that gain is counted. One that runs out of steps may have up to 50 meV left. The size correction (after Kumagai and Oba) uses a static permittivity of 9.7 to 13.5 by axis. Of three sites it is on the one that is lowest at a charge of +1, by 0.49 and 0.51 eV in PBEsol. Its other charges were started only there, and on another site its levels may differ.", "Aligned by the mean electrostatic potential, HSE06's valence-band top lies 0.29 eV below r²SCAN+rVV10's, and its conduction-band bottom 0.19 eV above r²SCAN+rVV10's, whose gap is 1.00 eV with the supercell's settings. Unless it is said below, a deep level stays put while those edges move, so its depth changes by that edge's shift.", "The level (+1/0) is shallow: no deeper state of its electron was found by a search that began in PBEsol, and a hydrogen-like model with a calculated band mass of 0.16 free-electron masses binds it by roughly 0.017 eV. No negative state was found to be stable in the gap (though the crossing (+1/−1) lies only 0.01 eV inside the conduction band).", "At a charge of +1, it has 2 In at 2.67 Å, where Se had 2 In at 2.52 Å, and lies 0.3 Å off the site.", "At a charge of −1 it or the atoms near it can rearrange, but the best such structure that was found misses being stable by 0.05 eV where it comes nearest: it has 2 In at 2.83 to 2.95 Å and 3 Se at 3.33 to 3.43 Å, where Se had 2 In at 2.52 Å, and lies 0.8 Å off the site.", "Br₂ is taken as no richer than at 1000 K and 1 bar, and all else is at 0 K. With the Fermi level less than 0.55 eV above the valence-band top its energy is below zero, so it would form until it had pushed the Fermi level back.", "The remaining notes are on the crystal's structure and ground state.", "The crystal lies 9 meV per atom above another structure of this formula, one built by analogy with a form of In₂S₃, in space group I4_1/amd.", "At its size, the gap in r²SCAN+rVV10 is typically 20 to 40% too narrow, by our tests, and can be under half the real one."], "on_the_method": {"known_error": "Twenty donors' levels were 0.15 eV from measured ones on average, but the seven deeper than 0.1 eV were 0.4 off and the worst 1.4; formation energies were 0.5 eV off for Schottky and Frenkel pairs, nearly all in halides, and a like calculation of neutral oxygen vacancies was 0.8 eV off."}}, "run_times": {"this_property": ["Our DFT code, r²SCAN single point, 2 runs (10 atoms): 14 s (36 k-points) and 36 s (135 k-points) on 4 vCPUs (AMD EPYC).", "Our DFT code, r²SCAN single point with band energies, 2 runs (10 atoms, 36 k-points): 15 s (bands at 5 k-points) and 38 s (bands at 64 k-points) on 4 vCPUs (AMD EPYC).", "Our DFT code, HSE06 single point (10 atoms, 4×4×4 k-mesh): 2.8 min on 16 vCPUs (AMD EPYC).", "Our DFT code, r²SCAN single point with band energies (10 atoms, 4×4×4 k-mesh, bands at 4 k-points): 24 s on 4 vCPUs (AMD EPYC).", "Our DFT code, r²SCAN DFPT Γ-point phonons, permittivity and Born charges with their ground state (10 atoms, 100 k-points, further k-points of its own for the field's response): 2.2 min on 16 vCPUs (AMD EPYC).", "pydefect, finite-size charge corrections, 14 runs: 1 to 3 s each on 4 vCPUs, summing to 28 s.", "Its runs, timed or not, include those on the perfect crystal, and any on an element, but not those behind its hull of competing phases."]}}